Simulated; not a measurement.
{"material": "amorphous SiO₂/largely crystalline HfO₂ with an oxide layer of Ra, at 3.6×10¹⁴ cations/cm²", "family": "thinner and thicker dipole layers between amorphous silica and largely crystalline hafnia", "design": {"dopant": "Ra", "codopant": null, "share": 50, "cations": 4}, "added_cations_1e14_per_cm2": {"Ra": 3.63}, "method": "Learned potentials made this structure. NEP89 quenched the two films, and PET-MAD relaxed them, and then, with every mass set to 25 u, melted the middle of the stack at 5000 K, held it at 3200 K for 4.5 ps, cooled it to 1400 K in 9 ps and then to 100 K, and relaxed it. r²SCAN at 500 eV (PAW, Γ point, dipole correction) then relaxed it for up to 12 steps, towards 0.12 eV/Å. Atoms tagged 0 stayed where the potentials put them, and those tagged 2 moved as one body. The undoped stacks' and crystalline oxides' values were calculated beforehand in the DFT code, with the same PAW files. A threshold shift is the vacuum step of a blank, which is the same stack with a layer of HfO₂, less this stack's. The blank's layer has as many cations as this one. What HSE06 adds to the blank is taken from a blank with eight. No cell was tested for whether bonds still join the silica to the hafnia.", "check_against_measurements": "At this dose the method failed its check. With La, Al and Y, mean shifts from the blank were 0.165 V off, where predicting no shift gives 0.166, though the three came out in the measured order. From the stack with no layer, which wasn't the check's zero, they were 0.05 V off. The measured values were interpolated or scaled from other doses, and the other elements and quantities are unchecked at this one. No measured shift was compared for Ra.", "limits": "There is no silicon channel, gate metal or fixed charge, and the layer was put at the interface by hand. The potentials have no explicit long-range electrostatics. PET-MAD's energies favour large dipoles more than r²SCAN's do, so it probably exaggerates differences between layers. The slab's free faces can set its gap. The melt's height is fixed by an assumed volume for each oxide, which the added thickness mostly repeats.", "note": "This is one small glass. Its step scatters from glass to glass by 0.6 to 1.2 V, depending on the layer, so only the mean of many is a prediction. A state's shares are as the DFT code divides it among the atoms, and another division would give other shares.", "zero_of_the_shifts": "The blank only adds HfO₂ to HfO₂, which should shift nothing, yet its vacuum step lies 0.21 ± 0.05 V from that of the stack with no layer, for an unknown cause. So the zero of these shifts is unsure by about that much, and those from the blank were mostly more negative than the measured ones.", "threshold_shift_of_all_cells_V": {"mean": -0.875, "standard_error": 0.082, "cells": 128, "mean_from_the_stack_with_no_layer": -0.662}, "r2SCAN": {"vacuum_step_hafnia_less_silica_eV": 0.828, "slab_gap_eV": 3.209, "highest_filled_state_shares": {"O": 0.95, "Si": 0.0, "Hf": 0.04, "Ra": 0.01}, "lowest_empty_state_shares": {"O": 0.71, "Si": 0.19, "Hf": 0.02, "Ra": 0.08}, "threshold_shift_V": -2.398, "largest_force_left_eV_per_angstrom": 0.112, "dopants": {"Ra": {"effective_coordination_number": 4.49, "oxygen_bond_angstrom": 2.709, "share_of_its_oxygens_on_Si": 0.33, "share_of_its_oxygens_on_Hf": 0.67}}, "Si_O_Si_bridges": 47, "oxygens_on_one_Si": 2, "O_O_bonds": 0}, "structure_from_the_learned_potentials": {"cell_angstrom": [10.5, 10.5, 28.0], "elements": "O O O O O Si Si O O O O O O O Si O O Si O O O Si Si Si Si O O Si O O O Si O Si O O O O O O O Si O O O Si O Si O O Si Si O O Si O Si O O Si Si O O O Si O Si O O Si O Si Hf Hf Hf Hf Hf O O O O Hf O O Hf O Hf Hf Hf O O O O Hf O Hf O O O O O O O O O O O O O O O Hf Hf O Hf O Hf O O O Hf O Hf O O O O Hf O Hf O Hf Hf Hf O O O O O O O O O Hf O Ra Ra Ra O O Ra O", "tags": "11101111001111100001111010001011000001101101100001000001001011000110000121212121212221212211122211122221221121121221221211112211111121221221221111111111", "positions_angstrom": [[3.061, 8.482, 12.547], [2.385, 7.478, 10.196], [2.189, 4.532, 9.904], [6.349, 4.383, 5.632], [6.865, 8.976, 9.151], [3.135, 7.166, 11.581], [1.977, 4.369, 11.485], [4.714, 6.906, 11.34], [3.03, 7.819, 5.985], [0.044, 4.913, 8.363], [10.394, 0.154, 9.978], [8.189, 3.424, 11.989], [8.083, 10.256, 11.142], [6.448, 5.106, 11.419], [2.778, 10.089, 12.132], [4.617, 9.996, 6.153], [5.6, 1.878, 5.639], [1.66, 4.864, 8.419], [2.139, 3.711, 7.387], [2.43, 5.792, 12.195], [7.296, 7.629, 11.339], [6.739, 3.528, 11.264], [2.461, 8.857, 9.314], [7.954, 4.515, 5.897], [6.186, 6.563, 10.776], [3.749, 8.804, 8.334], [10.024, 2.492, 7.318], [2.183, 3.877, 5.766], [6.628, 2.951, 9.764], [4.959, 3.397, 7.712], [10.111, 9.434, 12.541], [9.64, 3.032, 11.339], [3.728, 3.622, 5.336], [8.817, 10.15, 6.033], [9.662, 0.844, 5.301], [1.021, 2.878, 5.171], [1.15, 9.013, 8.331], [5.551, 2.784, 12.125], [6.341, 6.455, 9.178], [2.187, 6.271, 7.824], [0.404, 3.985, 11.812], [4.14, 2.15, 11.518], [5.723, 0.973, 8.111], [9.333, 8.412, 9.692], [2.525, 9.994, 10.494], [6.803, 7.678, 8.184], [1.872, 5.429, 5.358], [10.202, 9.527, 8.815], [5.679, 7.827, 7.015], [4.121, 0.638, 12.097], [5.149, 3.364, 6.084], [10.038, 2.383, 5.691], [9.385, 9.998, 7.534], [8.171, 4.303, 7.512], [5.798, 0.552, 6.529], [4.181, 2.174, 9.914], [9.48, 3.697, 8.26], [8.848, 3.365, 5.151], [9.914, 1.582, 11.99], [4.233, 8.568, 6.82], [7.912, 8.837, 10.392], [9.38, 3.105, 9.761], [7.244, 10.468, 6.15], [8.555, 5.945, 5.38], [9.135, 7.288, 6.1], [2.917, 3.131, 12.01], [5.393, 2.359, 8.853], [8.223, 7.359, 7.458], [0.26, 7.228, 6.277], [1.817, 6.752, 6.313], [8.934, 8.699, 5.298], [9.705, 0.018, 11.48], [1.044, 1.337, 22.413], [5.376, 4.885, 18.727], [3.639, 3.087, 21.328], [0.026, 8.305, 18.721], [8.887, 6.587, 21.305], [3.81, 1.241, 17.276], [2.522, 4.836, 21.033], [6.436, 3.073, 18.722], [7.768, 4.838, 21.02], [2.802, 3.319, 17.282], [5.01, 3.091, 22.802], [7.452, 10.081, 22.838], [6.304, 1.335, 22.424], [6.694, 8.45, 17.14], [3.64, 6.589, 21.325], [7.824, 3.109, 17.2], [8.885, 10.087, 21.304], [2.196, 3.085, 22.849], [9.224, 4.685, 17.093], [3.885, 8.37, 17.234], [7.173, 3.04, 15.31], [6.304, 4.837, 22.422], [10.254, 3.087, 22.78], [1.048, 4.834, 22.415], [9.065, 1.331, 17.129], [1.201, 0.85, 16.91], [1.179, 6.584, 19.007], [5.049, 1.343, 20.843], [5.05, 8.337, 20.841], [7.453, 6.587, 22.836], [2.195, 6.587, 22.842], [3.896, 10.083, 19.213], [7.768, 8.336, 21.017], [10.296, 1.34, 20.823], [6.512, 1.082, 17.074], [9.208, 3.057, 19.14], [10.297, 8.341, 20.825], [3.907, 6.609, 19.21], [1.183, 3.0, 18.542], [6.306, 8.334, 22.42], [7.904, 6.692, 17.351], [7.452, 3.088, 22.838], [1.048, 8.338, 22.413], [2.937, 2.917, 15.371], [3.637, 10.09, 21.325], [5.008, 10.09, 22.797], [4.029, 5.014, 17.176], [2.194, 10.088, 22.846], [2.564, 10.024, 17.639], [9.229, 8.517, 17.142], [5.249, 1.342, 18.741], [6.427, 10.096, 19.105], [10.255, 6.588, 22.779], [5.008, 6.589, 22.801], [1.404, 8.271, 17.06], [5.308, 8.359, 18.728], [9.172, 6.596, 19.036], [2.638, 6.634, 17.64], [1.493, 5.008, 17.039], [0.012, 4.758, 18.62], [8.886, 3.088, 21.305], [10.491, 1.321, 18.63], [2.521, 1.339, 21.03], [10.297, 4.835, 20.827], [8.14, 6.692, 15.342], [2.524, 8.341, 21.032], [5.047, 4.842, 20.842], [3.946, 3.141, 19.105], [10.252, 10.093, 22.779], [7.768, 1.336, 21.027], [1.171, 10.028, 19.063], [7.822, 10.1, 17.646], [9.151, 10.106, 19.179], [10.325, 7.882, 14.651], [5.064, 1.367, 14.918], [0.571, 2.007, 14.695], [6.427, 6.655, 18.93], [6.7, 5.008, 17.111], [6.292, 5.265, 14.562], [1.904, 0.257, 13.249]]}, "structure_after_r2SCAN": {"cell_angstrom": [10.5, 10.5, 28.0], "elements": "O O O O O Si Si O O O O O O O Si O O Si O O O Si Si Si Si O O Si O O O Si O Si O O O O O O O Si O O O Si O Si O O Si Si O O Si O Si O O Si Si O O O Si O Si O O Si O Si Hf Hf Hf Hf Hf O O O O Hf O O Hf O Hf Hf Hf O O O O Hf O Hf O O O O O O O O O O O O O O O Hf Hf O Hf O Hf O O O Hf O Hf O O O O Hf O Hf O Hf Hf Hf O O O O O O O O O Hf O Ra Ra Ra O O Ra O", "tags": "11101111001111100001111010001011000001101101100001000001001011000110000121212121212221212211122211122221221121121221221211112211111121221221221111111111", "positions_angstrom": [[3.194, 8.454, 12.474], [2.362, 7.479, 10.172], [2.213, 4.538, 9.887], [6.349, 4.383, 5.632], [6.875, 8.993, 9.12], [3.17, 7.135, 11.519], [1.976, 4.377, 11.47], [4.707, 6.802, 11.207], [3.03, 7.819, 5.985], [0.044, 4.913, 8.363], [10.402, 0.191, 9.92], [8.2, 3.353, 11.962], [8.097, 10.327, 11.101], [6.586, 5.128, 11.382], [2.852, 10.068, 12.102], [4.617, 9.996, 6.153], [5.6, 1.878, 5.639], [1.66, 4.864, 8.419], [2.139, 3.711, 7.387], [2.422, 5.806, 12.165], [7.246, 7.696, 11.314], [6.77, 3.539, 11.225], [2.46, 8.862, 9.312], [7.954, 4.515, 5.897], [6.222, 6.557, 10.751], [3.749, 8.804, 8.334], [10.024, 2.492, 7.318], [2.183, 3.877, 5.766], [6.646, 2.971, 9.719], [4.959, 3.397, 7.712], [10.114, 9.327, 12.359], [9.676, 3.005, 11.352], [3.728, 3.622, 5.336], [8.817, 10.15, 6.033], [9.662, 0.844, 5.301], [1.021, 2.878, 5.171], [1.15, 9.013, 8.331], [5.593, 2.82, 12.1], [6.377, 6.444, 9.15], [2.187, 6.271, 7.824], [0.41, 4.013, 11.792], [4.169, 2.174, 11.58], [5.723, 0.973, 8.111], [9.318, 8.426, 9.674], [2.584, 10.002, 10.464], [6.803, 7.678, 8.184], [1.872, 5.429, 5.358], [10.202, 9.527, 8.815], [5.679, 7.827, 7.015], [4.139, 0.658, 12.139], [5.149, 3.364, 6.084], [10.038, 2.383, 5.691], [9.385, 9.998, 7.534], [8.171, 4.303, 7.512], [5.798, 0.552, 6.529], [4.204, 2.177, 9.955], [9.48, 3.697, 8.26], [8.848, 3.365, 5.151], [10.01, 1.569, 11.98], [4.233, 8.568, 6.82], [7.912, 8.887, 10.391], [9.41, 3.104, 9.759], [7.244, 10.468, 6.15], [8.555, 5.945, 5.38], [9.135, 7.288, 6.1], [2.91, 3.143, 12.004], [5.386, 2.359, 8.87], [8.223, 7.359, 7.458], [0.26, 7.228, 6.277], [1.817, 6.752, 6.313], [8.934, 8.699, 5.298], [9.752, 0.032, 11.444], [2.308, 1.186, 22.152], [6.595, 4.72, 18.469], [4.902, 2.936, 21.067], [1.286, 8.162, 18.455], [10.15, 6.436, 21.044], [5.129, 1.082, 16.977], [3.786, 4.684, 20.771], [7.67, 2.913, 18.52], [9.031, 4.687, 20.759], [4.026, 3.096, 16.998], [6.273, 2.94, 22.54], [8.715, 9.93, 22.577], [7.567, 1.184, 22.163], [7.934, 8.319, 16.908], [4.903, 6.438, 21.064], [9.062, 2.956, 17.0], [10.148, 9.936, 21.043], [3.459, 2.933, 22.588], [10.489, 4.517, 16.855], [5.137, 8.193, 16.946], [8.518, 2.9, 15.08], [7.568, 4.686, 22.16], [11.517, 2.935, 22.519], [2.312, 4.683, 22.154], [10.37, 1.176, 16.863], [2.549, 0.865, 16.711], [2.44, 6.441, 18.742], [6.312, 1.192, 20.581], [6.313, 8.186, 20.58], [8.716, 6.436, 22.574], [3.458, 6.436, 22.58], [5.139, 9.926, 18.933], [9.032, 8.185, 20.756], [11.56, 1.189, 20.562], [7.815, 0.972, 16.849], [10.449, 2.897, 18.885], [11.56, 8.19, 20.564], [5.147, 6.443, 18.931], [2.436, 2.878, 18.352], [7.569, 8.183, 22.158], [9.141, 6.529, 17.116], [8.716, 2.937, 22.576], [2.311, 8.187, 22.151], [4.148, 2.764, 15.074], [4.901, 9.939, 21.063], [6.272, 9.939, 22.535], [5.28, 4.829, 16.88], [3.457, 9.936, 22.584], [3.816, 9.898, 17.368], [10.452, 8.36, 16.92], [6.507, 1.191, 18.478], [7.673, 9.947, 18.872], [11.518, 6.437, 22.518], [6.272, 6.437, 22.54], [2.651, 8.15, 16.808], [6.546, 8.204, 18.457], [10.436, 6.444, 18.789], [3.871, 6.468, 17.363], [2.741, 4.823, 16.794], [1.276, 4.617, 18.372], [10.149, 2.936, 21.044], [11.767, 1.187, 18.392], [3.784, 1.188, 20.769], [11.56, 4.684, 20.566], [9.252, 6.53, 15.126], [3.787, 8.189, 20.77], [6.31, 4.69, 20.581], [5.184, 2.978, 18.833], [11.516, 9.942, 22.517], [9.031, 1.185, 20.765], [2.431, 9.891, 18.787], [9.065, 9.957, 17.428], [10.416, 9.963, 18.928], [11.231, 8.062, 14.396], [6.387, 1.255, 14.644], [1.419, 2.193, 14.708], [7.661, 6.508, 18.666], [7.961, 4.811, 16.926], [7.29, 5.114, 14.496], [1.866, 0.09, 13.188]]}, "run_times": ["melt and quench of 2 cells with the learned potential PET-MAD, 64 runs (152 atoms): 1,861 to 4,522 s each on 4 vCPUs (AMD EPYC, Intel Xeon).", "r²SCAN relaxation, 128 runs (152 atoms): 225 to 1,373 s each on 16 vCPUs (AMD EPYC, Intel Xeon).", "HSE06 single point, 4 runs (152 atoms): 377 to 443 s each on 16 vCPUs (AMD EPYC)."]}